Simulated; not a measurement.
{"formula": "C10H9F2N3O", "space_group": "P-1", "property": "orbital make-up of the electronic states", "method": {"name": "r²SCAN+rVV10, with Löwdin's projections of the states", "program": "our DFT code", "known_error": "In our tests on 61 crystals, our DFT code and VASP agreed within 0.05 eV on a centre and 1 point on a share nine times in ten, but another choice of orbitals often changes a share by 10 to 60% of itself, and typically moves a centre by 0.1 eV, or by 0.3 for an early metal's d and 0.7 for a metal's p."}, "notes": ["Our DFT code projects the states on free atoms' orbitals, made orthogonal by Löwdin's method, and our own script averages over energy, so counts and shares are approximate.", "A shell's centre is the mean energy of the middle 80% of its filled states, over all its element's atoms, and its marks are the means around their 10% and 90% points. Its count includes its share of the bonds, so a formally empty shell has one too.", "Energies are from the valence-band top, and states are counted down to −12 eV. A shell may have gaps between its marks, so its centre is a mean and needn't be a level. Weight in a distant band can pull a mark far out, and the centre too.", "The shares of the highest filled and the lowest empty state are means over any states that are degenerate with them. Those within 0.3 eV can differ, since a flatter band nearby can outweigh that state.", "The rest of the states lies in shells that aren't named, such as most elements' outer s, or in no orbital, as between the atoms.", "The remaining notes are on the crystal's structure and ground state.", "In a crystal of molecules, the gap in r²SCAN+rVV10 was typically 35 to 45% narrower than by G₀W₀ in our tests."], "caution": "Some of these results are doubtful; see the notes after them.", "structure": {"cell": {"a": 7.029, "b": 7.838, "c": 8.67, "alpha": 87.42, "beta": 81.78, "gamma": 85.42}, "sites": [["C", "2i", 0.1471, 0.0083, 0.2656], ["C", "2i", 0.1807, 0.515, 0.682], ["C", "2i", 0.1849, 0.3996, 0.8078], ["C", "2i", 0.1998, 0.8252, 0.2953], ["C", "2i", 0.2555, 0.4611, 0.5326], ["C", "2i", 0.2607, 0.2314, 0.7871], ["C", "2i", 0.2981, 0.5483, 0.2498], ["C", "2i", 0.2978, 0.7379, 0.0163], ["C", "2i", 0.334, 0.2932, 0.5102], ["C", "2i", 0.3345, 0.1794, 0.6379], ["H", "2i", 0.0384, 0.0232, 0.187], ["H", "2i", 0.0886, 0.0674, 0.3753], ["H", "2i", 0.1206, 0.6453, 0.6978], ["H", "2i", 0.1273, 0.4403, 0.924], ["H", "2i", 0.2715, 0.075, 0.2111], ["H", "2i", 0.2625, 0.1428, 0.8864], ["H", "2i", 0.3668, 0.6233, 0.9597], ["H", "2i", 0.3938, 0.2537, 0.3945], ["H", "2i", 0.3933, 0.0484, 0.6197], ["O", "2i", 0.3501, 0.4152, 0.1828], ["N", "2i", 0.1893, 0.7491, 0.4317], ["N", "2i", 0.2514, 0.5794, 0.4059], ["N", "2i", 0.2674, 0.7105, 0.18], ["F", "2i", 0.1262, 0.7832, 0.9625], ["F", "2i", 0.4075, 0.8716, 0.977]], "relaxed_in": "r²SCAN+rVV10", "starting_structure": "a measured one from the Crystallography Open Database"}, "values": {"filled_shells": {"C 2p": {"electrons_per_atom": 2.6, "centre_eV": -5.3, "lower_mark_eV": -9.8, "upper_mark_eV": -1.3}, "H 1s": {"electrons_per_atom": 0.7, "centre_eV": -5.69, "lower_mark_eV": -9.8, "upper_mark_eV": -3.3}, "O 2p": {"electrons_per_atom": 4.7, "centre_eV": -3.63, "lower_mark_eV": -6.7, "upper_mark_eV": -1.1}, "N 2p": {"electrons_per_atom": 3.2, "centre_eV": -5.46, "lower_mark_eV": -10.6, "upper_mark_eV": -1.1}, "F 2p": {"electrons_per_atom": 5.2, "centre_eV": -6.23, "lower_mark_eV": -9.6, "upper_mark_eV": -4.2}}, "shares_within_0.3_eV_of_the_valence_band_top_percent": {"C 2p": 55, "N 2p": 28, "O 2p": 15, "H 1s": 2, "the rest": 1}, "shares_within_0.3_eV_of_the_conduction_band_bottom_percent": {"C 2p": 80, "N 2p": 8, "O 2p": 4, "H 1s": 2, "the rest": 6}, "shares_of_the_highest_filled_state_percent": {"C 2p": 57, "N 2p": 28, "O 2p": 12, "H 1s": 2, "the rest": 1}, "shares_of_the_lowest_empty_state_percent": {"C 2p": 79, "N 2p": 9, "H 1s": 2, "F 2p": 1, "the rest": 9}}, "ground_state": {"method": "r²SCAN+rVV10", "program": "our DFT code", "energy_above_hull_meV_per_atom": 288, "magnetic_order": "none"}, "notes_on_the_results": {"notes": ["What a shell has below the lowest energy that is counted, as in the 2s bands of N, O and F, is left out, so its count can be short. That limit may run through a band here, so the marks and centres of N 2p may depend on it.", "The remaining notes are on the crystal's structure and ground state.", "Its volume ends 9% smaller than in the measured structure from which it began. The calculation leaves out thermal and zero-point expansion."]}, "run_times": {"this_property": ["Our DFT code, r²SCAN+rVV10 single point with density of states (50 atoms, 48 k-points, 392-point k-mesh for the density of states): 84 s on 16 vCPUs (Intel Xeon)."]}}